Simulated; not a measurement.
{"material": "amorphous Ge₃₅Sn₁₂S₅₃", "family": "infrared chalcogenide glasses", "design": {"base": "S", "second": "Ge", "second_percent": 35, "third": "Sn", "third_percent": 12, "fourth": null, "fourth_percent": 0}, "nominal_atomic_percent": {"Ge": 35.0, "S": 53.0, "Sn": 12.0}, "method": "One cell of this glass, which learned potentials quenched from the melt and DFT then relaxed. One cell's values scatter about the glass's. The melts were cooled under a load, which was chosen to bring six trial glasses near their measured densities. So fast a quench leaves more disorder than a real glass has, and the composition may really crystallise or unmix. VASP then calculated the cells in r²SCAN+rVV10 at one k-point, without spin. A cell counts as relaxed if no force is over 0.15 eV/Å. A learned potential proposes how the ions follow a strain or a field, and directions in which it slides are pinned. That can leave one cell's modulus a fifth too high. The moduli are Voigt's averages, an upper bound. Neighbours are counted within 0.4 Å of the sum of their covalent radii but not across four-membered rings, and their means are over the atoms. The mean bond length averages each kind of bond's median. The formation energy is from the elements' crystals and molecules, whose runs had their own cutoff and k-meshes, with no correction. The electrons' responses are plain r²SCAN's. The spectrum is of independent electrons on a finer mesh, with the empty bands raised by HSE06's shift. Tauc's line is fitted where α is 100,000 to 400,000 per cm. The index is at 1550 nm, from that spectrum alone. The index leaves out the defects' absorption, below the Tauc gap or under 0.25 eV in r²SCAN. A nearly gapless cell's index can be a fifth from the others'.", "check_against_measurements": {"summary": "Against measurements on chalcogenide films and glasses, this method's mean error, and its root-mean-square error in a change, were: density 3% low and 4% (32 cases, and 1 with no value); Young's modulus 14% low and 20% (32 cases); index 7% high and 11% (18 cases); dielectric constant κ 4% high and 24% (8 cases, and 2 with no value); Tauc gap 22% low and 29% (27 cases). Over amorphous materials of all sorts, they were 1% high and 2% for 50 bond lengths, and 1% high and 13% for 53 coordination numbers. Between like materials the Tauc gap did no better than predicting no change. There were too few cases to judge dielectric constant κ. No formation energy or thermal conductivity was compared.", "properties": {"density": {"bar": "met", "least_change_taken_as_resolved": "10%"}, "Young's modulus": {"bar": "missed, with an error in a change of 20%, against a bar of 13% and 44% for predicting no change", "least_change_taken_as_resolved": "22%"}, "refractive index": {"bar": "missed, with an error in a change of 11%, against a bar of 3.5% and 22% for predicting no change", "least_change_taken_as_resolved": "13%"}, "mean bond length": {"bar": "missed, with an error in a change of 2.7% among films, against a bar of 2% and 22% for predicting no change", "least_change_taken_as_resolved": "4%"}, "mean coordination number": {"bar": "missed, with an error in a change of 13% (15% among films), against a bar of 10% and 69% for predicting no change", "least_change_taken_as_resolved": "17%"}}, "failed": {"Tauc gap, between like materials": "an error in a change of 29%, against a bar of 9% and 24% for predicting no change"}}, "atoms_in_the_cell": {"Ge": 35, "S": 53, "Sn": 12}, "density_g_per_cm3": 3.817, "youngs_modulus_gpa": 27.934, "mean_coordination": 2.9, "mean_bond_length_angstrom": 2.41, "formation_energy_ev_per_atom": -0.248, "static_dielectric_constant": 17.346, "refractive_index": 3.017, "tauc_gap_ev": 1.231, "bulk_modulus_gpa": 23.336, "shear_modulus_gpa": 10.74, "electronic_dielectric_constant": 8.932, "hse06_gap_between_levels_at_gamma_ev": 1.046, "failures": [], "structure_from_the_learned_potential": {"cubic_cell_side_angstrom": 13.447, "positions_angstrom": {"Ge": [[8.212, 1.008, 0.052], [1.04, 9.806, 9.425], [7.81, 9.002, 7.2], [0.613, 12.426, 0.132], [0.228, 1.577, 5.765], [0.66, 12.789, 6.702], [5.102, 4.304, 7.978], [3.736, 6.468, 7.872], [11.102, 1.908, 3.5], [4.485, 6.889, 5.504], [8.921, 0.929, 5.575], [11.033, 9.246, 3.121], [10.949, 4.005, 13.124], [8.926, 9.013, 13.338], [0.151, 9.828, 5.463], [7.679, 11.691, 9.215], [6.857, 6.215, 4.573], [13.37, 1.894, 11.561], [7.31, 6.869, 10.215], [12.168, 10.338, 1.103], [12.228, 3.255, 6.93], [6.605, 2.718, 6.557], [5.982, 9.631, 11.903], [3.4, 1.271, 7.533], [12.046, 11.757, 7.637], [10.241, 3.767, 2.036], [13.136, 6.237, 4.516], [6.562, 11.571, 1.504], [10.393, 0.152, 7.556], [2.621, 7.48, 11.646], [6.027, 9.423, 4.024], [12.923, 6.847, 0.878], [9.162, 5.921, 2.915], [9.711, 6.188, 6.943], [2.128, 2.017, 0.832]], "S": [[13.274, 1.352, 3.589], [10.703, 6.401, 4.907], [13.392, 8.487, 3.644], [10.413, 7.483, 1.603], [11.145, 9.568, 12.629], [6.583, 4.671, 9.773], [7.693, 11.19, 7.013], [5.602, 12.035, 9.859], [2.194, 13.039, 8.35], [1.183, 8.712, 7.106], [8.149, 2.898, 1.551], [9.097, 4.953, 12.103], [3.75, 2.736, 9.212], [3.479, 5.594, 10.823], [9.801, 8.269, 7.833], [12.059, 12.607, 1.066], [10.417, 5.081, 8.736], [8.675, 11.084, 0.974], [7.648, 5.476, 6.633], [0.573, 13.037, 11.478], [11.687, 1.712, 8.567], [8.826, 10.255, 10.415], [12.167, 10.301, 9.378], [0.878, 10.22, 0.342], [4.868, 10.625, 0.404], [3.303, 2.381, 12.457], [5.668, 3.339, 4.416], [13.025, 5.161, 2.542], [3.711, 9.436, 11.14], [10.907, 2.027, 12.015], [6.122, 7.228, 12.109], [2.572, 6.939, 0.37], [5.877, 8.124, 2.278], [3.023, 6.366, 3.818], [9.904, 0.059, 3.623], [1.871, 5.134, 7.435], [7.866, 8.464, 4.975], [8.856, 0.137, 9.28], [4.347, 9.192, 5.417], [1.477, 11.536, 4.997], [5.326, 0.631, 6.706], [6.187, 8.222, 8.534], [11.532, 10.503, 5.855], [13.444, 2.236, 0.438], [2.671, 3.085, 2.668], [0.661, 7.77, 10.554], [2.446, 2.291, 5.771], [6.083, 0.296, 1.124], [10.363, 2.896, 5.468], [6.918, 1.808, 11.691], [12.512, 5.451, 12.464], [2.446, 13.233, 1.254], [6.305, 11.588, 3.72]], "Sn": [[10.797, 11.777, 11.28], [4.274, 1.219, 4.048], [4.345, 13.238, 12.574], [13.207, 6.508, 7.408], [5.479, 3.976, 12.141], [7.354, 5.317, 0.669], [1.537, 4.202, 9.866], [4.553, 4.836, 2.464], [3.22, 8.687, 2.209], [8.954, 2.9, 10.202], [10.116, 7.014, 10.475], [4.182, 10.229, 8.597]]}}, "structure_relaxed_by_dft": {"cubic_cell_side_angstrom": 13.508, "positions_angstrom": {"Ge": [[8.325, 0.902, 13.498], [0.968, 9.925, 9.487], [7.858, 9.096, 7.208], [0.591, 12.405, 0.205], [0.283, 1.609, 5.811], [0.714, 12.894, 6.801], [5.138, 4.413, 8.039], [3.735, 6.587, 7.968], [11.212, 1.879, 3.442], [4.541, 6.923, 5.574], [8.981, 0.963, 5.56], [10.982, 9.249, 3.149], [11.128, 4.032, 13.177], [8.933, 8.925, 13.492], [0.168, 9.927, 5.465], [7.695, 11.811, 9.217], [6.839, 6.276, 4.529], [0.038, 1.852, 11.715], [7.349, 6.971, 10.235], [12.115, 10.365, 1.126], [12.289, 3.308, 6.913], [6.66, 2.773, 6.626], [5.942, 9.653, 11.943], [3.476, 1.345, 7.663], [12.103, 11.875, 7.648], [10.368, 3.811, 2.027], [13.12, 6.364, 4.575], [6.557, 11.571, 1.491], [10.45, 0.226, 7.572], [2.491, 7.547, 11.681], [6.015, 9.494, 4.061], [13.178, 6.836, 0.853], [9.002, 5.908, 2.741], [9.794, 6.258, 6.913], [2.112, 1.908, 0.944]], "S": [[13.373, 1.216, 3.66], [10.747, 6.452, 4.89], [13.418, 8.584, 3.637], [10.345, 7.556, 1.594], [11.102, 9.607, 12.691], [6.751, 4.769, 9.73], [7.771, 11.298, 7.012], [5.612, 12.121, 9.854], [2.256, 13.143, 8.451], [1.187, 8.817, 7.131], [8.307, 2.817, 1.464], [9.314, 5.021, 12.119], [3.797, 2.867, 9.32], [3.349, 5.653, 10.918], [9.872, 8.352, 7.806], [12.079, 12.645, 1.092], [10.535, 5.171, 8.707], [8.672, 11.038, 1.059], [7.718, 5.583, 6.626], [0.624, 12.999, 11.602], [11.762, 1.797, 8.585], [8.8, 10.341, 10.429], [12.158, 10.397, 9.372], [0.795, 10.202, 0.457], [4.873, 10.547, 0.448], [3.268, 2.232, 12.641], [5.799, 3.273, 4.412], [13.118, 5.227, 2.61], [3.62, 9.494, 11.235], [11.047, 2.062, 12.05], [6.106, 7.245, 12.101], [2.42, 6.967, 0.366], [5.93, 8.14, 2.34], [3.098, 6.284, 3.863], [9.894, 0.078, 3.612], [1.877, 5.233, 7.485], [7.884, 8.555, 4.986], [8.901, 0.189, 9.296], [4.312, 9.239, 5.437], [1.521, 11.644, 5.07], [5.407, 0.69, 6.841], [6.205, 8.283, 8.51], [11.615, 10.645, 5.825], [13.479, 2.141, 0.546], [2.686, 3.03, 2.755], [0.518, 7.909, 10.614], [2.512, 2.356, 5.888], [6.123, 0.212, 0.988], [10.442, 2.912, 5.409], [7.121, 1.814, 11.703], [12.764, 5.404, 12.503], [2.422, 13.164, 1.37], [6.247, 11.668, 3.71]], "Sn": [[10.759, 11.822, 11.328], [4.255, 1.216, 4.144], [4.178, 13.174, 12.671], [13.274, 6.613, 7.422], [5.505, 3.895, 12.035], [7.45, 5.091, 0.505], [1.474, 4.245, 9.903], [4.641, 4.736, 2.482], [3.226, 8.593, 2.324], [9.084, 2.955, 10.287], [10.181, 7.134, 10.4], [4.182, 10.232, 8.676]]}}, "run_times": ["melt and quench on a learned NEP in LAMMPS, and an anneal on PET-MAD-S 1.6, 6 runs (100 atoms): 1,233 to 1,385 s each on 4 vCPUs (Intel Xeon).", "r²SCAN+rVV10 relaxation in VASP, 6 runs (100 atoms): 643 to 1,353 s each on 16 vCPUs (AMD EPYC).", "r²SCAN response to a field in VASP, 4 runs (100 atoms): 1,093 to 2,224 s each on 16 vCPUs (AMD EPYC, Intel Xeon).", "r²SCAN+rVV10 force constants in VASP, 4 runs (100 atoms): 337 to 765 s each on 16 vCPUs (AMD EPYC, Intel Xeon).", "r²SCAN+rVV10 elastic constants in VASP, 6 runs (100 atoms): 909 to 1,121 s each on 16 vCPUs (AMD EPYC, Intel Xeon).", "HSE06 levels in VASP, 4 runs (100 atoms): 138 to 397 s each on 16 vCPUs (AMD EPYC).", "r²SCAN optical spectrum in VASP, 4 runs (100 atoms): 415 to 881 s each on 16 vCPUs (AMD EPYC, Intel Xeon)."]}